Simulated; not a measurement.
{"formula": "Rb4Ac3PuS8", "space_group": "R-3m", "property": "Bader charges", "method": {"name": "r²SCAN+rVV10, with Bader's analysis of the density", "program": "our DFT code", "known_error": "In our tests on over 100 crystals, our DFT code's and VASP's mean charges of an element differed by 0.01 e in the median, and by about 0.3 e at most, in perchlorates, where our DFT code's match a calculation with all the electrons."}, "notes": ["A Bader charge is not an oxidation state: in a salt it's usually smaller, and in an alloy it also counts how the atoms share the space.", "Our own script averages the atoms' charges, and gives any maximum of the density on a bond between two like atoms of a non-metal or metalloid to those atoms.", "The values leave out spin–orbit coupling.", "The remaining notes are on the crystal's structure and ground state.", "A partly filled 5f shell has several states in r²SCAN, and a calculation can end in one that is up to 0.1 eV per atom above the lowest, with another gap and another ranking of the magnetic orders.", "r²SCAN puts the filled 5f levels of plutonium too high and the empty ones too low, so the real gap may be much wider than r²SCAN's.", "With spin–orbit coupling a gap in r²SCAN+rVV10 is usually too narrow, so it needn't be nearer the real one than the gap without.", "r²SCAN+rVV10 can choose the wrong magnetic order, or give one to a crystal that really has none."], "caution": "The crystal's structure or ground state is in some doubt; see the notes after the results.", "values": {"mean_charges_e": {"Rb": 0.8, "Ac": 2.06, "Pu": 1.86, "S": -1.4}, "mean_basin_volumes_Å3": {"Rb": 28.9, "Ac": 25.1, "Pu": 21.7, "S": 36.4}}, "structure": {"cell": {"a": 8.741, "c": 22.847}, "sites": [["Rb", "3a", 0, 0, 0], ["Rb", "9e", 0.5, 0, 0], ["Ac", "9d", 0.5, 0, 0.5], ["Pu", "3b", 0, 0, 0.5], ["S", "6c", 0, 0, 0.2365], ["S", "18h", 0.1603, 0.8397, 0.5674]], "relaxed_in": "r²SCAN+rVV10", "starting_structure": "a calculated one from the Alexandria database"}, "ground_state": {"method": "r²SCAN+rVV10", "program": "our DFT code", "energy_above_hull_meV_per_atom": 10, "magnetic_order": "ferromagnetic", "kind_of_order_is_decided_in_this_method": false}, "notes_on_the_results": {"notes": ["The remaining notes are on the crystal's structure and ground state.", "The ground state's moments on plutonium are the spins alone, without the orbital moments that spin–orbit coupling brings. The real moments on plutonium, and their order, may be quite different, or they may vanish.", "The magnetic order is undecided, since the lowest states are too close to rank with confidence."]}, "run_times": {"this_property": ["Our DFT code, r²SCAN+rVV10 single point with Bader charges (16 atoms, 72 k-points, spin-polarised): 40 s on 16 vCPUs (AMD EPYC)."]}}